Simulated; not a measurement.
{"formula": "La4Zn3Si5", "space_group": "P-6m2", "property": "Bader charges", "method": {"name": "r²SCAN, with Bader's analysis of the density", "program": "our DFT code", "known_error": "In our tests on over 100 crystals, our DFT code's and VASP's mean charges of an element differed by 0.01 e in the median, and by about 0.3 e at most, in perchlorates, where our DFT code's match a calculation with all the electrons."}, "notes": ["Sites are numbered by element in the order of the structure's list, and are given only where an element's atoms differ by 0.05 e or more.", "A Bader charge is not an oxidation state: in a salt it's usually smaller, and in an alloy it also counts how the atoms share the space.", "Our own script averages the atoms' charges, and gives any maximum of the density on a bond between two like atoms of a non-metal or metalloid to those atoms.", "Electrons between the atoms, as in an electride, count as an atom's unless the density has a maximum there."], "values": {"mean_charges_e": {"La": 1.46, "Zn": -0.4, "Si": -0.92}, "charges_of_unlike_sites_e": {"Si1": -0.75, "Si2": -1.05, "Si3": -0.77, "Si4": -1.03}, "mean_basin_volumes_Å3": {"La": 23.1, "Zn": 18.9, "Si": 23.6}}, "structure": {"cell": {"a": 4.189, "c": 17.567}, "sites": [["La", "2g", 0, 0, 0.1265], ["La", "2g", 0, 0, 0.3797], ["Zn", "1c", "1/3", "2/3", 0], ["Zn", "2i", "2/3", "1/3", 0.2511], ["Si", "1d", "1/3", "2/3", 0.5], ["Si", "1e", "2/3", "1/3", 0], ["Si", "1f", "2/3", "1/3", 0.5], ["Si", "2h", "1/3", "2/3", 0.2504]], "relaxed_in": "r²SCAN", "starting_structure": "a calculated one, made by putting other elements into a structure from the Materials Project or the Crystallography Open Database and relaxing it with the learned potential PET-OMat"}, "ground_state": {"method": "r²SCAN", "program": "our DFT code", "energy_above_hull_meV_per_atom": 19, "magnetic_order": "none"}, "run_times": {"this_property": ["Our DFT code, r²SCAN single point with Bader charges (12 atoms, 432 k-points): 37 s on 4 vCPUs (AMD EPYC)."]}}